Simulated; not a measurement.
{"formula": "Na2Cu(OH)4", "space_group": "Pna2_1", "property": "spontaneous polarisation and its reversal", "method": {"name": "r²SCAN, by the Berry phase along a path from a relaxed non-polar structure, at 0 K", "program": "The DFT code, with our own scripts for that structure, the path, the branch and the barrier", "known_error": "In our only test against measurement of a route that moves protons, the tilting of thiourea's molecules, the polarisation was 1.9 times the measured one, and in ice a route that passes them between molecules gave one opposite to the molecules' own dipoles."}, "notes": ["The polarisation is the change from the reference, a non-polar structure halfway to the reversed crystal, on the one branch that the Berry phase follows over 7 points of a path from there to the crystal, which are interpolated and not relaxed. It is the charge that this route carries, and one that moves other atoms, or turns whole molecules, can give another size or the opposite sign.", "Protons move on this route. One that turns whole molecules or groups right over isn't tried, and may be far easier, with a polarisation of another size or the opposite sign.", "The reference was relaxed with its symmetry held, and is given with its own axes, origin and order of sites.", "The reference is the top of the path. Another route could be easier.", "References were sought only in the crystal's primitive cell. An antipolar order that needs a larger cell wasn't tried, and could lie far lower, even below the crystal.", "The remaining notes are on the crystal's structure and ground state.", "r²SCAN can choose the wrong magnetic order, or give one to a crystal that really has none."], "caution": "Some of these results are doubtful; see the notes after them.", "values": {"spontaneous_polarisation_μC_per_cm2": 0.5, "switching_barrier_upper_bound_meV_per_atom": 12.4, "polar_well_depth_upper_bound_meV_per_atom": 12.4, "ideal_switching_field_upper_bound_MV_per_cm": null, "its_components_along_the_axes_μC_per_cm2": {"c": -0.5}, "quanta_between_branches_μC_per_cm2": {"c": 36.1}, "shifts_along_the_polarisation_Å": {"Na1": 0.01, "Na2": 0.01, "Cu": 0.01, "O1": -0.09, "O2": 0.07, "O3": 0.0, "O4": 0.01, "H1": -0.05, "H2": 0.02, "H3": -0.03, "H4": 0.08}, "reference_band_gap_eV": 1.78, "reference_energy_above_the_crystal_meV_per_atom": 12.4, "reference_structure": {"space_group": "Pccn", "cell": {"a": 6.873, "b": 8.853, "c": 6.618}, "sites": [["Na", "4a", 0, 0, 0], ["Na", "4c", 0.25, 0.25, 0.2426], ["Cu", "4b", 0, 0, 0.5], ["O", "8e", 0.0024, 0.2209, 0.4788], ["O", "8e", 0.2093, 0.5061, 0.7989], ["H", "8e", 0.0934, 0.7478, 0.9216], ["H", "8e", 0.2239, 0.6032, 0.7346]]}}, "structure": {"cell": {"a": 6.677, "b": 6.647, "c": 8.937}, "sites": [["Na", "4a", -0.0021, 0.2103, 0], ["Na", "4a", 0.2432, 0.4944, 0.2499], ["Cu", "4a", 0.2329, 0.493, 0.7499], ["O", "4a", 0.0331, 0.2814, 0.7542], ["O", "4a", 0.0536, 0.1919, 0.2489], ["O", "4a", 0.2076, 0.5146, 0.9713], ["O", "4a", 0.2381, 0.4822, 0.5281], ["H", "4a", 0.0013, 0.2413, 0.6534], ["H", "4a", 0.0127, 0.2072, 0.3516], ["H", "4a", 0.0979, 0.4563, 0.5061], ["H", "4a", 0.2686, 0.1565, 0.4895]], "relaxed_in": "r²SCAN", "starting_structure": "a measured one from the Crystallography Open Database"}, "ground_state": {"method": "r²SCAN", "program": "dft", "energy_above_hull_meV_per_atom": 0, "magnetic_order": "ferromagnetic", "kind_of_order_is_decided_in_this_method": false}, "notes_on_the_results": {"notes": ["Those differ slightly, which adds to the error of any difference between the runs, and can by itself fail a check.", "The shifts of the crystal's sites run from the reference to the crystal, and are measured from the mean of the O atoms. The largest shift in any direction is 0.78 Å, of H.", "No switching field is given, since the polarisation is under 1 μC/cm².", "The path has a gap at every point that was calculated.", "Another reference, in space group P2/c, lies 43.6 meV per atom above the crystal. Its unrelaxed path's barrier is 53.0 meV per atom. It gives the same polarisation.", "Another reference, in space group Pnna, lies 43.6 meV per atom above the crystal. It gives no firm polarisation, since it came out with no gap, or one under 0.15 eV, which in a magnet may be a failing of the calculation. Followed across the little gap that is left, its path gives a polarisation of 0.5 μC/cm² along −c and a barrier of 43.6 meV per atom, which are too unsure to be given as values.", "The remaining notes are on the crystal's structure and ground state.", "The magnetic order is undecided, since the lowest states are too close to rank with confidence.", "Without a U, the gap in r²SCAN of a compound with moments on an open d shell can be several times too narrow."]}, "run_times": {"this_property": ["r²SCAN relaxation, 4 runs (44 atoms, spin-polarised): from 13 s (96 k-points, 2 steps) to 69 s (24 k-points, 11 steps) on 16 vCPUs, summing to 2.0 min.", "r²SCAN single point, 3 runs (44 atoms, spin-polarised): from 30 s (240 k-points) to 45 s (96 k-points) on 16 vCPUs, summing to 2.0 min.", "r²SCAN single point with band energies, 7 runs (44 atoms, spin-polarised): from 15 s (96 k-points, bands at 19 k-points) to 1.7 min (240 k-points, bands at 128 k-points) on 16 vCPUs, summing to 6.1 min.", "r²SCAN single point with Berry-phase polarisation, 29 runs (44 atoms, 48 k-points, spin-polarised): 12 to 99 s each on 16 vCPUs, summing to 18 min.", "r²SCAN single point with Berry-phase polarisation, 2 runs (44 atoms, 48 k-points, spin-polarised): 2.6 to 3.6 min each on 16 vCPUs.", "Together these used 9.0 vCPU-hours."]}}